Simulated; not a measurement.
{"series": "Core levels after adsorption of PH3 on monoclinic HfO₂(-111)", "what_changes": "how the surface is ended", "about": "These values are gathered from the members' own records, and the series may have further members that aren't given here. A pair of members is compared in the methods that have both. The methods disagree on it if two put it in opposite orders, each by more than any stated margin, and it's otherwise too close to tell if one is within that margin. Signs are counted likewise. A percentage is null where the mean size is within the margin. Agreement between methods doesn't show that they're right.", "quantities": [{"quantity": "P 2p3/2 binding energy from the clean face's vacuum level, in eV", "methods_and_checks": ["Plane-wave PAW DFT in VASP 6.6.1, as the difference of total energies with and without a core hole, corrected on a surface for the hole's periodic images. Each functional takes the same structure, which r²SCAN+rVV10 in our DFT code relaxed, mostly from a learned potential's proposal. Each element's binding energies are tied to one measured line, so the functionals' agreement on their size shows little, and it's their changes between members that test them. The runs have a frozen core, and on our test molecules r²SCAN's 2p shifts of Al, Si, P and S were on average 6 to 7% larger than all-electron PySCF's, by up to 0.6 eV, and some metals' were off by as large a share or more. A small shift whose initial- and final-state parts nearly cancel can be off by a larger one. A member with unlike atoms of an element gives the sort that its note names. Unless the quantity names an element, that atom can be of another element from one member to the next, as the one that binds comes first. Outside metals each face has its own zero, its vacuum level, so a change of binding energy between faces includes that of their potentials, and spectra wouldn't show it as it stands. Members can differ in their site and coverage, and their own records have the known errors."], "members": [{"member": "bare monoclinic HfO₂(-111)", "note": "2p3/2 of P in PH3, bonded to 3 H, and to Hf of the surface; its sort is unchecked against measurements", "r²SCAN": 136.66, "HSE06": 136.72, "PBEsol": 136.58}, {"member": "fluorinated monoclinic HfO₂(-111), with 18.3 F per nm²", "note": "2p3/2 of P in PH3, bonded to 3 H, and to Hf of the surface; its sort is unchecked against measurements", "r²SCAN": 137.48, "HSE06": 137.55, "PBEsol": 137.39}, {"member": "hydroxylated monoclinic HfO₂(-111), with 2.3 terminal OH and 2.3 bridging OH per nm²", "note": "2p3/2 of P in PH3, bonded to 3 H, and to Hf of the surface; its sort is unchecked against measurements", "r²SCAN": 136.38, "HSE06": 136.43, "PBEsol": 136.29}], "agreement": {"margin": 0.1, "all methods": {"on_each_member's_sign": {"agree": 3, "disagree": 0}, "on_each_pair's_order": {"agree": 3, "disagree": 0}}, "HSE06 against r²SCAN": {"on_each_member's_sign": {"agree": 3, "disagree": 0}, "on_each_pair's_order": {"agree": 3, "disagree": 0}, "mean_difference": 0.06, "mean_absolute_difference_as_percent_of_the_mean_size": 0.0, "mean_absolute_difference_in_changes_between_members_as_percent_of_their_mean_size": 1.8}, "PBEsol against r²SCAN": {"on_each_member's_sign": {"agree": 3, "disagree": 0}, "on_each_pair's_order": {"agree": 3, "disagree": 0}, "mean_difference": -0.0867, "mean_absolute_difference_as_percent_of_the_mean_size": 0.1, "mean_absolute_difference_in_changes_between_members_as_percent_of_their_mean_size": 0.9}}}, {"quantity": "shift from free PH3's P bonded to 3 H, in eV", "methods_and_checks": ["Plane-wave PAW DFT in VASP 6.6.1, as the difference of total energies with and without a core hole, corrected on a surface for the hole's periodic images. Each functional takes the same structure, which r²SCAN+rVV10 in our DFT code relaxed, mostly from a learned potential's proposal. Each element's binding energies are tied to one measured line, so the functionals' agreement on their size shows little, and it's their changes between members that test them. The runs have a frozen core, and on our test molecules r²SCAN's 2p shifts of Al, Si, P and S were on average 6 to 7% larger than all-electron PySCF's, by up to 0.6 eV, and some metals' were off by as large a share or more. A small shift whose initial- and final-state parts nearly cancel can be off by a larger one. A member with unlike atoms of an element gives the sort that its note names. Unless the quantity names an element, that atom can be of another element from one member to the next, as the one that binds comes first. Outside metals each face has its own zero, its vacuum level, so a change of binding energy between faces includes that of their potentials, and spectra wouldn't show it as it stands. Members can differ in their site and coverage, and their own records have the known errors."], "members": [{"member": "bare monoclinic HfO₂(-111)", "note": "2p3/2 of P in PH3, bonded to 3 H, and to Hf of the surface; counted from free PH3's P bonded to 3 H; its sort is unchecked against measurements", "r²SCAN": -0.38, "HSE06": -0.32, "PBEsol": -0.46}, {"member": "fluorinated monoclinic HfO₂(-111), with 18.3 F per nm²", "note": "2p3/2 of P in PH3, bonded to 3 H, and to Hf of the surface; counted from free PH3's P bonded to 3 H; its sort is unchecked against measurements", "r²SCAN": 0.44, "HSE06": 0.51, "PBEsol": 0.35}, {"member": "hydroxylated monoclinic HfO₂(-111), with 2.3 terminal OH and 2.3 bridging OH per nm²", "note": "2p3/2 of P in PH3, bonded to 3 H, and to Hf of the surface; counted from free PH3's P bonded to 3 H; its sort is unchecked against measurements", "r²SCAN": -0.66, "HSE06": -0.61, "PBEsol": -0.75}], "agreement": {"margin": 0.1, "all methods": {"on_each_member's_sign": {"agree": 3, "disagree": 0}, "on_each_pair's_order": {"agree": 3, "disagree": 0}}, "HSE06 against r²SCAN": {"on_each_member's_sign": {"agree": 3, "disagree": 0}, "on_each_pair's_order": {"agree": 3, "disagree": 0}, "mean_difference": 0.06, "mean_absolute_difference_as_percent_of_the_mean_size": 12.2, "mean_absolute_difference_in_changes_between_members_as_percent_of_their_mean_size": 1.8}, "PBEsol against r²SCAN": {"on_each_member's_sign": {"agree": 3, "disagree": 0}, "on_each_pair's_order": {"agree": 3, "disagree": 0}, "mean_difference": -0.0867, "mean_absolute_difference_as_percent_of_the_mean_size": 17.6, "mean_absolute_difference_in_changes_between_members_as_percent_of_their_mean_size": 0.9}}}, {"quantity": "shift from the substrate's own line, of a surface atom that the species has changed, in eV", "methods_and_checks": ["Plane-wave PAW DFT in VASP 6.6.1, as the difference of total energies with and without a core hole, corrected on a surface for the hole's periodic images. Each functional takes the same structure, which r²SCAN+rVV10 in our DFT code relaxed, mostly from a learned potential's proposal. Each element's binding energies are tied to one measured line, so the functionals' agreement on their size shows little, and it's their changes between members that test them. The runs have a frozen core, and on our test molecules r²SCAN's 2p shifts of Al, Si, P and S were on average 6 to 7% larger than all-electron PySCF's, by up to 0.6 eV, and some metals' were off by as large a share or more. A small shift whose initial- and final-state parts nearly cancel can be off by a larger one. A member with unlike atoms of an element gives the sort that its note names. Unless the quantity names an element, that atom can be of another element from one member to the next, as the one that binds comes first. Outside metals each face has its own zero, its vacuum level, so a change of binding energy between faces includes that of their potentials, and spectra wouldn't show it as it stands. Members can differ in their site and coverage, and their own records have the known errors."], "members": [{"member": "bare monoclinic HfO₂(-111)", "note": "4f7/2 of surface Hf bonded to 6 O, and to P of the species; its sort is unchecked against measurements", "r²SCAN": 0.2, "HSE06": 0.22, "PBEsol": 0.19}, {"member": "fluorinated monoclinic HfO₂(-111), with 18.3 F per nm²", "note": "4f7/2 of surface Hf bonded to 3 O and 4 F, and to P of the species; its sort is unchecked against measurements", "r²SCAN": 0.9, "HSE06": 0.91, "PBEsol": 0.87}, {"member": "hydroxylated monoclinic HfO₂(-111), with 2.3 terminal OH and 2.3 bridging OH per nm²", "note": "4f7/2 of surface Hf bonded to 6 O, and to P of the species; its sort is unchecked against measurements", "r²SCAN": 0.09, "HSE06": 0.09, "PBEsol": 0.09}], "agreement": {"margin": 0.1, "all methods": {"on_each_member's_sign": {"agree": 2, "disagree": 0, "too_close_to_tell": 1}, "on_each_pair's_order": {"agree": 2, "disagree": 0, "too_close_to_tell": 1}}, "HSE06 against r²SCAN": {"on_each_member's_sign": {"agree": 2, "disagree": 0, "too_close_to_tell": 1}, "on_each_pair's_order": {"agree": 3, "disagree": 0}, "mean_difference": 0.01, "mean_absolute_difference_as_percent_of_the_mean_size": 2.5, "mean_absolute_difference_in_changes_between_members_as_percent_of_their_mean_size": 2.5}, "PBEsol against r²SCAN": {"on_each_member's_sign": {"agree": 2, "disagree": 0, "too_close_to_tell": 1}, "on_each_pair's_order": {"agree": 2, "disagree": 0, "too_close_to_tell": 1}, "mean_difference": -0.0133, "mean_absolute_difference_as_percent_of_the_mean_size": 3.4, "mean_absolute_difference_in_changes_between_members_as_percent_of_their_mean_size": 3.7}}}]}